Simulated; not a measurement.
{"formula": "SrPdN", "space_group": "P4_2/mmc", "property": "optical response and colour of a metal", "method": {"name": "r²SCAN", "program": "dft", "known_error": "In our tests on 21 metals, its reflectance near 633 nm missed the measured one by 4 percentage points in the median, but by 19 to 28 in copper, TiN and AuAl₂, and in an earlier test by 38 in VN."}, "notes": ["The spectrum is that of independent particles, without local fields or spin–orbit coupling. The free electrons' damping isn't calculated, but taken as 0.1 eV. The transitions between bands are smeared by 0.1 eV, and their lifetimes, which would smooth peaks and dips, are left out.", "A reflectance is a flat surface's at normal incidence, and the colour is that of its mirror reflection in daylight. They and ε are means over polarisations. The film is free-standing and has that mean ε, and the sunlight is AM1.5G. The sphere is far smaller than the wavelength, and a value for a range is a mean over photon energy. The dip is the lowest clear local minimum from 390 to 750 nm, and its place is only rough.", "The lowest plasmon is taken as the first energy at which ε₁ rises through zero with an ε₂ under 2, or under 5 if that zero is sharp. The strongest peak of energy loss can lie far higher. Over 8 eV ε₁ often grazes zero, so the plasmon can be many eV wide, and another zero could have counted. Its energy hasn't been tested against measurement."], "structure": {"cell": {"a": 3.87, "c": 7.501}, "sites": [["Sr", "2e", 0, 0, 0.25], ["Pd", "2b", 0.5, 0.5, 0], ["N", "2c", 0, 0.5, 0]], "relaxed_in": "r²SCAN", "starting_structure": "a calculated one from the Alexandria database"}, "values": {"unscreened_plasma_energy_of_free_electrons_eV": 4.17, "least_unscreened_plasma_energy_over_polarisations_eV": 0.56, "polarisation_of_plasmon_and_onset": "across c", "lowest_plasmon_eV": 12.0, "interband_onset_eV": null, "reflectance_percent": {"450 nm": 23, "550 nm": 22, "633 nm": 33, "650 nm": 35}, "permittivity_at_633_nm": {"ε1": 1.7, "ε2": 3.6}, "dip_in_reflectance": {"wavelength_nm": 520, "reflectance_percent": 21}, "interband_ε2": {"0.5 eV": 17, "0.75 eV": 10, "1 eV": 3.3, "1.25 eV": 2.6, "1.5 eV": 2.8, "2 eV": 3.3, "3 eV": 5.4, "5 eV": 5.2}, "colour_CIELAB": {"L*": 56, "a*": 12, "b*": 2, "C*": 12}, "sunlight_absorbed_by_an_opaque_piece_percent": 55, "daylight_through_a_10_nm_film_percent": 69, "width_of_hyperbolic_range_eV": 0.96, "absorption_of_a_small_sphere_in_water_um2_per_um3": {"400 to 700 nm": 22, "700 to 1350 nm": 14}, "mean_interband_ε2_from_800_to_2500_nm": 6.3}, "ground_state": {"method": "r²SCAN", "program": "dft", "energy_above_hull_meV_per_atom": 62, "magnetic_order": "none"}, "notes_on_the_results": {"notes": ["The free electrons' plasma energy is 4.17 eV (5.1 across c and 0.6 along c). The plasmon is given for light polarised across c, where the crystal conducts best. That polarisation's ε₁ first rises through zero at 2.14 eV, but with an ε₂ of 3.1 that is too damped to count as a plasmon. With such a loss a zero counts only if its width is under a fifth of its energy, and this one's width is 0.72 eV. The lowest zero that is sharp, or has little loss, is the plasmon at 12.00 eV.", "Up to 8 eV, the mean ε₂ of the transitions between bands has a local peak of 7.9 at 4.1 eV. For light polarised across c, the ε₂ of the transitions between bands is already over 1 at 0.3 eV, the lowest energy that is looked at, so no onset is given. A clear window, in which it stays under 1 just above the plasmon, is looked for only where the plasmon lies under 5 eV.", "At 633 nm, by axis, ε is −1.4 + 3.6i across c and 7.9 + 3.6i along c. Depending on the polarisation, it reflects 37% across c and 26% along c, a contrast of 12 points by the unrounded values.", "Between 0.5 and 5 eV, a small sphere of it in water absorbs with its most prominent peak at 1.69 eV, where its cross-section for each volume is 37 μm² per μm³ and ε is −3.5 + 3.4i for the polarisation that absorbs most. By 5 eV that cross-section has risen further, to 69. The sphere's plasmon needs ε₁ near −3.5 and a small ε₂.", "From 0.73 eV to 1.69 eV the crystal is hyperbolic: ε₁ is negative for one polarisation and positive for another, and in both larger in size than ε₂. The loss matters least at 1.42 eV, where ε is −8.0 + 3.4i across c and 7.2 + 3.1i along c. Its lower end is set by the positive ε₁, and just beyond it ε is 4.5 + 4.8i along c. Its upper end is set by the negative ε₁, and just beyond it ε is −3.3 + 3.4i across c."]}, "run_times": {"this_property": ["r²SCAN single point with independent-particle optics (6 atoms, 512 k-points, 88 bands, k·p interpolation between the k-points): 49 s on 4 vCPUs (AMD EPYC)."]}}